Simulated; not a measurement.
{"formula": "MgZn2S3", "space_group": "Imm2", "property": "Seebeck coefficient against doping and temperature", "of": {"carriers": "holes"}, "method": {"name": "Boltzmann equation at a constant relaxation time, on r²SCAN's bands with spin–orbit coupling", "program": "The DFT code and BoltzTraP2 26.3.1"}, "notes": ["BoltzTraP2 interpolated the bands from 252 k-points that symmetry leaves distinct, and misses further points near the edges by about 1 meV.", "Each mass is that of one parabolic band with as many holes and the same conductivity or Seebeck coefficient.", "The values without an axis are for grains of all orientations side by side.", "While one sign of carrier conducts, the coefficient depends on how the relaxation time changes with energy, and not on its length. The second set of values has scattering in proportion to the density of states, which in doped crystals missed measurements by more, nearly always falling short, and sometimes had the wrong sign.", "Doping only moves the Fermi level in the static crystal's bands, which is crude at 10²¹ per cm³. Phonon drag and polarons are left out, and whether the crystal can be so doped or so heated isn't calculated.", "The remaining notes are on the crystal's structure and ground state.", "The gap in r²SCAN is typically 20 to 30% too narrow, by our tests."], "caution": "Some of these results are doubtful; see the notes after them.", "values": {"net_doping_per_cm3": [1e+18, 1e+19, 1e+20, 1e+21], "seebeck_coefficient_microvolt_per_K": {"300 K": [611, 414, 230, 84], "600 K": [717, 519, 324, 145], "900 K": [770, 572, 375, 186]}, "seebeck_coefficient_with_scattering_by_density_of_states_microvolt_per_K": {"300 K": [515, 321, 156, 55], "600 K": [645, 447, 258, 104], "900 K": [709, 511, 316, 141]}, "seebeck_coefficient_by_axis_microvolt_per_K": {"a": {"300 K": [599, 403, 221, 84], "600 K": [711, 513, 319, 144], "900 K": [767, 569, 372, 185]}, "b": {"300 K": [630, 433, 244, 86], "600 K": [726, 527, 331, 147], "900 K": [776, 577, 380, 189]}, "c": {"300 K": [611, 415, 229, 83], "600 K": [716, 518, 323, 145], "900 K": [769, 571, 374, 185]}}, "conductivity_over_relaxation_time_1e18_per_ohm_m_s": {"300 K": [0.025, 0.25, 2.5, 26], "600 K": [0.025, 0.25, 2.5, 25], "900 K": [0.025, 0.25, 2.5, 25]}, "conductivity_over_relaxation_time_by_axis_1e18_per_ohm_m_s": {"a": {"300 K": [0.032, 0.32, 3.1, 30], "600 K": [0.03, 0.3, 3.0, 29], "900 K": [0.029, 0.29, 2.9, 29]}, "b": {"300 K": [0.019, 0.19, 2.0, 23], "600 K": [0.022, 0.22, 2.2, 23], "900 K": [0.022, 0.22, 2.2, 22]}, "c": {"300 K": [0.024, 0.24, 2.4, 24], "600 K": [0.024, 0.24, 2.4, 24], "900 K": [0.024, 0.24, 2.4, 23]}}, "fermi_level_below_the_valence_band_top_eV": {"300 K": [-0.11, -0.05, 0.02, 0.15], "600 K": [-0.28, -0.16, -0.04, 0.13], "900 K": [-0.48, -0.3, -0.12, 0.1]}, "conductivity_mass_in_electron_masses": {"300 K": [1.1, 1.1, 1.1, 1.1], "600 K": [1.1, 1.1, 1.1, 1.1], "900 K": [1.1, 1.1, 1.1, 1.1]}, "seebeck_mass_in_electron_masses": {"300 K": [2.5, 2.5, 2.7, 3.0], "600 K": [2.8, 2.8, 2.9, 2.9], "900 K": [2.8, 2.8, 2.9, 2.8]}, "highest_power_factor_over_relaxation_time_1e10_W_per_m_K2_s": {"300 K": 19, "600 K": 53, "900 K": 86}, "doping_at_that_power_factor_per_cm3": {"300 K": 6e+20, "600 K": 1e+21, "900 K": 1e+21}, "seebeck_coefficient_at_that_power_factor_microvolt_per_K": {"300 K": 113, "600 K": 145, "900 K": 186}, "gap_of_these_bands_eV": 3.08}, "structure": {"cell": {"a": 3.869, "b": 11.63, "c": 5.489}, "sites": [["Mg", "2a", 0, 0, 0], ["Zn", "4d", 0, 0.3315, 0.001], ["S", "2b", 0, 0.5, 0.2335], ["S", "4d", 0, 0.1716, 0.2585]], "relaxed_in": "r²SCAN", "starting_structure": "a calculated one from the Alexandria database"}, "ground_state": {"method": "r²SCAN", "program": "dft", "energy_above_hull_meV_per_atom": 21, "magnetic_order": "none"}, "notes_on_the_results": {"notes": ["The bands have a gap of 3.08 eV, against a gap of 3.10 eV without spin–orbit coupling.", "Within 0.3 eV of their top, the valence bands have maxima at Γ (one valley, shared by 2 bands) and at Γ (one valley, 0.07 eV lower).", "The highest power factor is sought among the dopings of 10¹⁷ to 10²¹ per cm³ that give the coefficient the carriers' own sign, and leave the Fermi level within 0.5 eV of the gap. At 600 and 900 K it is still rising at one of those limits."], "on_the_method": {"known_error": "In our only tests with gaps over 1 eV in r²SCAN, on three oxides and TiCoSb, whose gaps reach 2.2 eV, it fell short of all 14 measured coefficients, typically by a third."}}, "run_times": {"this_property": ["r²SCAN+SOC single point with band energies, 3 runs (6 atoms, 72 k-points): from 12 s (bands at 76 k-points) to 14 s (bands at 139 k-points) on 16 vCPUs (AMD EPYC), summing to 40 s.", "BoltzTraP2, band interpolation and Boltzmann transport (6 atoms, 14 bands, 252 irreducible k-points): 8 s on 4 vCPUs (AMD EPYC).", "BoltzTraP2, band interpolation and search for valleys (6 atoms, 14 bands, 252 irreducible k-points): 4 s on 4 vCPUs (AMD EPYC).", "Together these used 11 vCPU-minutes."]}}